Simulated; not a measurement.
{"formula": "ZnGaAlTe2Se2", "space_group": "C2", "property": "effective masses", "method": {"name": "r²SCAN+rVV10 without spin–orbit coupling or phonons, as the bare bands' conductivity masses, averaged over each edge's carriers at 300 K", "program": "The DFT code and BoltzTraP2 26.3.1", "known_error": "In our tests against HSE06 with spin–orbit coupling, r²SCAN's mean masses were 8% off for the electrons of 12 semiconductors and 13% off for the holes of nine, which were mostly too light."}, "notes": ["A carrier's mass is the harmonic mean over directions.", "The distance to the next band is the least at one k-point, among the states within 0.1 eV of the edge.", "Spin–orbit coupling on its heavy atoms can change the masses markedly.", "Coordinates of k are in the reciprocal axes of the conventional cell.", "The remaining notes are on the crystal's structure and ground state.", "The gap in r²SCAN+rVV10 is typically 20 to 30% too narrow, by our tests.", "With spin–orbit coupling a gap in r²SCAN+rVV10 is usually too narrow, so it needn't be nearer the real one than the gap without."], "caution": "Some of these results are doubtful; see the notes after them.", "structure": {"cell": {"a": 8.072, "b": 11.269, "c": 5.787, "beta": 133.89}, "sites": [["Zn", "2a", 0, 0, 0], ["Ga", "2b", 0, 0.7364, 0.5], ["Al", "2a", 0, 0.5026, 0], ["Te", "4c", 0.2268, 0.3609, 0.4956], ["Se", "4c", 0.2466, 0.6253, 0.0019]], "relaxed_in": "r²SCAN+rVV10", "starting_structure": "a calculated one from the Open Quantum Materials Database"}, "values": {"electron_mass_mₑ": 0.35, "electron_masses_by_direction_mₑ": {"along a": 0.3, "normal to the ab plane": 0.38, "along b": 0.4}, "electron_density_of_states_mass_mₑ": 0.63, "effective_density_of_conduction_states_at_300_K_per_cm3": 1.3e+19, "conduction_bottom_at": "Γ", "distance_to_the_next_conduction_band_eV": 0.34, "hole_mass_mₑ": 0.43, "hole_masses_by_direction_mₑ": {"along a": 0.17, "along b": 1.1, "normal to the ab plane": 16}, "hole_density_of_states_mass_mₑ": 1.3, "effective_density_of_valence_states_at_300_K_per_cm3": 3.6e+19, "valence_top_at": "Γ", "distance_to_the_next_valence_band_eV": 0.25}, "ground_state": {"method": "r²SCAN+rVV10", "program": "dft", "energy_above_hull_meV_per_atom": 49, "magnetic_order": "none"}, "notes_on_the_results": {"notes": ["With spin–orbit coupling the conduction bottom is at the zone-boundary point k = (0, 1, 0), so the electrons' masses may differ from these."]}, "run_times": {"this_property": ["r²SCAN+rVV10 single point with band energies (7 atoms, 48 k-points, bands at 88 k-points): 18 s on 4 vCPUs (AMD EPYC).", "r²SCAN+rVV10 single point with band energies, 4 runs (7 atoms, 48 k-points): from 16 s (bands at 264 k-points) to 21 s (bands at 320 k-points) on 16 vCPUs, summing to 72 s.", "BoltzTraP2, band interpolation and Boltzmann transport (7 atoms, 5 bands, 610 irreducible k-points): 7 s on 4 vCPUs (AMD EPYC).", "Together these used 21 vCPU-minutes."]}}